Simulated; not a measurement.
{"formula": "MgAg4Zn4", "space_group": "I4/mmm", "property": "electron–phonon coupling and superconductivity", "method": {"name": "Harmonic phonons and their coupling to the electrons by linear response in r²SCAN, without spin–orbit coupling, and then the isotropic Eliashberg equations, with an assumed μ* of 0.13, the conventional value (arXiv:cond-mat/9604124), which we take at the phonons' root mean square energy", "program": "dft", "known_error": "In our tests on 39 superconductors it gave 0.3 to 5.5 times the measured transition temperature, and typically 1.3 times, on 20 its λ was typically 1.5 times the value inferred from experiment, and a few metals that hardly superconduct, or don't, got transitions of up to 12 K."}, "notes": ["The mesh of phonons stands for a supercell 12 Å wide. The electrons' smearing of 0.4 eV, with which the phonons were calculated, can hide a weak charge-density wave. For the sums over the Fermi surface, the phonons and their coupling were interpolated onto a much denser mesh.", "A transition temperature of zero means that none was found down to 0.1 K.", "Our own script gets the gap at 0 K, which is Δ and not 2Δ, from the isotropic transition by Mitrović's fit, the coherence length from that gap, and the penetration depth from λ and the plasma energy, as means over directions for a crystal without defects."], "caution": "Some of these results are doubtful; see the notes after them.", "values": {"electron_phonon_coupling_lambda": 0.38, "lambda_by_the_element_that_moves": {"Mg": 0.02, "Ag": 0.19, "Zn": 0.17}, "three_lowest_branches_share_of_lambda_percent": 27, "most_strongly_coupled_share_of_the_zone_that_gives_half_of_lambda_percent": 46, "superconducting_temperature_K": 0.12, "superconducting_temperature_at_other_mu_star_K": {"0.10": 0.31, "0.16": 0}, "superconducting_temperature_anisotropic_K": 0.15, "superconducting_temperature_by_mcmillans_formula_K": 0.14, "superconducting_temperature_by_allen_and_dynes_formula_K": 0.14, "superconducting_gap_meV": 0.018, "london_penetration_depth_nm": 27, "coherence_length_nm": 11000, "sommerfeld_coefficient_with_phonon_enhancement_mJ_per_K2_per_mol_of_formula_units": 7.3, "states_of_both_spins_at_fermi_level_per_eV_per_atom": 0.25, "plasma_energy_eV": 8.5, "root_mean_square_fermi_speed_1e6_m_per_s": 1.33, "coupling_weighted_logarithmic_mean_phonon_energy_meV": 10, "coupling_weighted_root_mean_square_phonon_energy_meV": 14, "lambda_times_mean_square_phonon_energy_meV2": 70, "phonon_energy_below_which_half_of_lambda_lies_meV": 11, "highest_phonon_energy_meV": 33}, "structure": {"cell": {"a": 8.567, "c": 3.91}, "sites": [["Mg", "2a", 0, 0, 0], ["Ag", "8h", 0.3321, 0.3321, 0], ["Zn", "8i", 0.3428, 0, 0]], "relaxed_in": "r²SCAN", "starting_structure": "a calculated one from the Alexandria database"}, "ground_state": {"method": "r²SCAN", "program": "dft", "energy_above_hull_meV_per_atom": 32, "magnetic_order": "none"}, "notes_on_the_results": {"notes": ["The anisotropic transition temperature is from equations that let the gap vary over the Fermi surface, and follow the density of states away from the Fermi level. At a quarter of that temperature, the middle 90% of the states at the Fermi level have gaps of 0.016 to 0.029 meV, a spread of 63% of their mean. With a transition under 1 K, that spread is unsure, and isn't among the values.", "With an eighth of the points on the mesh for the Fermi surface, λ comes out within 1%, and the transition within 0.1 K. The full mesh's density of states is within 3% of the converged one. The phonons' own mesh wasn't refined. The phonons were calculated directly at none of the wavevectors that would double the primitive cell, so an instability there could be missed."]}, "run_times": {"this_property": ["r²SCAN single point, 2 runs (9 atoms): 5 s (81 k-points) and 21 s (648 k-points) on 4 vCPUs (Intel Xeon).", "r²SCAN relaxation (9 atoms, 320 k-points, 2 steps): 14 s on 4 vCPUs (Intel Xeon).", "r²SCAN DFPT electron–phonon coupling with its ground state, Boltzmann resistivity and Eliashberg equations (9 atoms, 9×9×9 k-mesh, 3×3×3 q-mesh, 22×22×22 fine k- and q-mesh): 2.7 h on 60 vCPUs (Intel Xeon).", "Together these used 162 vCPU-hours."]}}